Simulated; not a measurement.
{"material": "amorphous SiO₂/largely crystalline HfO₂ with an oxide layer of 50% Sn and 50% Te", "family": "dipole layers between amorphous silica and largely crystalline hafnia", "design": {"dopant": "Sn", "codopant": "Te", "share": 50}, "added_cations_1e14_per_cm2": {"Sn": 3.63, "Te": 3.63}, "method": "Learned potentials made this structure. NEP89 quenched the two films, and PET-MAD relaxed them, and then, with every mass set to 25 u, melted the middle of the stack at 5000 K, held it at 3200 K for 4.5 ps, cooled it to 1400 K in 9 ps and then to 100 K, and relaxed it. r²SCAN at 500 eV (PAW, Γ point, dipole correction) then relaxed it for up to 12 steps, towards 0.12 eV/Å. Atoms tagged 0 stayed where the potentials put them, and those tagged 2 moved as one body. The undoped stacks' and crystalline oxides' values were calculated beforehand in the DFT code, with the same PAW files. A threshold shift is the vacuum step of a blank, which is the same stack with a layer of HfO₂, less this stack's.", "check_against_measurements": "This method missed its check: for six elements, differences between mean shifts were 0.32 V off, where 0.25 was allowed and predicting no change gives 0.44. That supports a large change's direction, and not its size. The other quantities are unchecked. No measured shift was compared for Sn. No measured shift was compared for Te.", "limits": "There is no silicon channel, gate metal or fixed charge, and the layer was put at the interface by hand. The potentials have no explicit long-range electrostatics. PET-MAD's energies favour large dipoles more than r²SCAN's do, so it probably exaggerates differences between layers. The slab's free faces can set its gap. The melt's height is fixed by an assumed volume for each oxide, which the added thickness mostly repeats.", "note": "This is one small glass. Its step scatters from glass to glass by 0.6 to 1.2 V, depending on the layer, so only the mean of many is a prediction. A state's shares are as the DFT code divides it among the atoms, and another division would give other shares.", "zero_of_the_shifts": "The blank only adds HfO₂ to HfO₂, which should shift nothing, yet its vacuum step lies 0.26 ± 0.05 V from that of the stack with no layer, for an unknown cause. So the zero of these shifts is unsure by about that much, and those from the blank were mostly more negative than the measured ones.", "threshold_shift_of_all_cells_V": {"mean": -0.39, "standard_error": 0.078, "cells": 126, "mean_from_the_stack_with_no_layer": -0.134}, "r2SCAN": {"vacuum_step_hafnia_less_silica_eV": -1.296, "slab_gap_eV": 3.29, "highest_filled_state_shares": {"Si": 0.01, "O": 0.75, "Hf": 0.02, "Te": 0.22, "Sn": 0.0}, "lowest_empty_state_shares": {"Si": 0.02, "O": 0.5, "Hf": 0.03, "Te": 0.25, "Sn": 0.21}, "threshold_shift_V": -0.305, "largest_force_left_eV_per_angstrom": 0.029, "dopants": {"Sn": {"effective_coordination_number": 4.95, "oxygen_bond_angstrom": 2.019, "share_of_its_oxygens_on_Si": 0.15, "share_of_its_oxygens_on_Hf": 0.75}, "Te": {"effective_coordination_number": 3.14, "oxygen_bond_angstrom": 1.904, "share_of_its_oxygens_on_Si": 0.33, "share_of_its_oxygens_on_Hf": 0.33}}, "Si_O_Si_bridges": 44, "oxygens_on_one_Si": 8, "O_O_bonds": 0}, "structure_from_the_learned_potentials": {"cell_angstrom": [10.5, 10.5, 30.0], "elements": "Si Si Si Si O Si O O O O O O O O Si O Si O O O O Si Si O Si O Si Si O Si O Si O O Si O O Si Si O Si O O O Si O Si O O O O O O O O Si O O O Si O O O O O O Si O O O Si O O O O Hf Hf Hf O O Hf O Hf O Hf O O Hf O O Hf Hf O O Hf Hf O O Hf Hf O O O O Hf O O Hf O Hf O O Hf O O O O O O O Hf O O O O Hf Hf O O O O O Hf Hf O O O O O O O O Hf Hf Te O O Te Te O O O O O O O Sn O O Sn Sn O O Te O O O Sn", "tags": "101101010100101010011001100100000010100100011100110111110010110101011110122222222111122111122121111111221112212121212212111211212211122212122222111111111111111111111111", "positions_angstrom": [[6.125, 1.245, 10.979], [0.029, 0.477, 6.435], [3.09, 4.127, 12.436], [1.228, 0.911, 9.91], [0.359, 4.674, 5.796], [9.002, 2.206, 10.966], [9.82, 3.483, 7.818], [6.148, 3.784, 13.8], [0.684, 6.24, 8.006], [5.569, 1.362, 12.521], [0.181, 1.954, 5.784], [3.672, 9.9, 8.087], [10.413, 7.318, 10.315], [10.15, 7.222, 5.807], [4.77, 3.794, 9.748], [7.643, 7.976, 5.885], [10.331, 6.021, 9.39], [6.54, 6.491, 7.683], [8.519, 3.264, 5.515], [5.43, 0.032, 10.143], [8.93, 7.963, 12.46], [5.299, 6.483, 8.695], [2.772, 0.63, 7.486], [1.551, 4.612, 12.492], [6.108, 2.166, 13.865], [7.267, 3.893, 7.737], [9.726, 9.904, 8.956], [0.022, 4.499, 12.028], [4.418, 3.445, 8.187], [9.18, 8.419, 6.312], [9.658, 9.838, 5.636], [4.358, 3.107, 6.616], [4.987, 6.878, 5.604], [2.139, 1.494, 8.714], [9.045, 6.849, 13.651], [1.559, 10.446, 6.644], [9.884, 10.422, 14.124], [0.732, 6.16, 6.376], [6.57, 6.749, 6.095], [5.184, 8.0, 9.294], [3.713, 6.039, 6.267], [9.44, 8.628, 7.931], [3.912, 6.239, 7.871], [5.756, 2.619, 10.23], [4.389, 9.391, 9.523], [3.041, 9.719, 13.187], [8.556, 4.02, 8.692], [9.779, 0.637, 7.88], [3.144, 2.914, 13.488], [1.059, 3.444, 17.138], [2.232, 6.563, 5.874], [10.299, 1.612, 10.229], [5.444, 5.282, 9.77], [7.764, 1.19, 11.216], [8.299, 3.308, 10.065], [9.933, 8.491, 11.316], [7.074, 5.351, 5.444], [8.817, 5.601, 9.015], [9.667, 3.029, 12.235], [9.993, 3.36, 6.207], [0.203, 4.779, 10.424], [2.032, 0.79, 11.302], [3.708, 4.437, 5.919], [0.811, 9.919, 9.402], [3.584, 1.677, 6.527], [9.684, 5.545, 12.904], [7.146, 3.866, 6.113], [3.595, 3.863, 10.909], [3.207, 9.091, 10.6], [9.045, 9.54, 10.38], [2.273, 9.732, 11.762], [5.812, 2.971, 5.882], [2.414, 3.229, 19.704], [0.844, 6.555, 24.503], [7.847, 6.555, 24.496], [4.346, 10.436, 23.025], [6.096, 2.601, 24.126], [7.846, 10.438, 23.027], [6.096, 4.071, 22.733], [9.598, 6.6, 22.54], [9.595, 2.6, 24.132], [7.578, 6.425, 14.226], [0.851, 9.296, 19.12], [7.849, 0.246, 20.99], [4.515, 9.37, 19.001], [6.097, 6.599, 22.54], [9.597, 4.072, 22.742], [0.576, 1.39, 17.5], [1.841, 1.387, 15.781], [4.287, 5.392, 20.88], [9.726, 9.286, 15.748], [7.847, 5.186, 23.023], [7.842, 3.748, 24.553], [2.64, 5.553, 18.758], [0.846, 5.188, 23.028], [7.667, 4.312, 18.921], [2.051, 0.565, 18.778], [7.863, 7.988, 20.421], [4.301, 4.052, 19.238], [2.703, 1.436, 20.462], [5.062, 1.636, 15.008], [9.438, 1.379, 16.424], [2.593, 1.352, 22.543], [2.595, 9.324, 22.742], [9.493, 1.362, 20.492], [0.855, 0.286, 20.926], [4.496, 2.593, 20.656], [0.844, 10.438, 23.028], [6.098, 1.348, 22.542], [6.114, 6.849, 20.377], [2.592, 6.603, 22.544], [4.892, 5.477, 15.798], [4.346, 5.187, 23.024], [2.689, 8.402, 18.843], [4.348, 6.553, 24.498], [5.974, 5.426, 18.926], [9.595, 9.323, 22.736], [4.347, 3.746, 24.551], [4.405, 7.93, 20.616], [6.097, 9.321, 22.736], [6.276, 1.559, 20.402], [5.542, 8.472, 12.34], [7.82, 5.461, 20.793], [0.845, 1.306, 24.503], [4.04, 2.879, 17.341], [9.597, 6.758, 20.348], [2.596, 2.6, 24.128], [8.004, 2.753, 20.313], [7.844, 8.997, 24.553], [0.843, 8.998, 24.554], [0.839, 5.378, 20.828], [10.456, 2.553, 19.194], [2.67, 6.852, 20.366], [2.595, 7.851, 24.13], [4.347, 8.995, 24.552], [0.846, 3.748, 24.556], [9.908, 7.485, 14.856], [7.846, 1.306, 24.502], [4.184, 7.906, 14.87], [4.345, 1.304, 24.497], [2.596, 4.073, 22.739], [9.595, 1.352, 22.546], [6.096, 7.849, 24.126], [9.595, 7.85, 24.126], [3.468, 6.187, 14.82], [0.877, 7.897, 20.628], [9.565, 0.103, 18.933], [5.393, 1.571, 16.952], [2.09, 3.17, 15.351], [7.62, 4.335, 16.832], [7.615, 1.72, 14.185], [3.885, 5.495, 13.081], [6.099, 2.927, 18.832], [9.576, 5.25, 18.863], [0.649, 9.726, 17.045], [0.824, 9.03, 11.974], [9.537, 1.788, 14.503], [6.373, 0.16, 18.947], [4.301, 0.107, 20.682], [6.759, 4.991, 15.242], [7.906, 9.214, 18.71], [8.043, 9.27, 16.723], [9.717, 8.042, 18.728], [4.881, 9.391, 13.716], [6.05, 8.14, 18.667], [0.354, 3.286, 14.485], [4.351, 0.029, 17.264], [0.924, 4.368, 18.984]]}, "structure_after_r2SCAN": {"cell_angstrom": [10.5, 10.5, 30.0], "elements": "Si Si Si Si O Si O O O O O O O O Si O Si O O O O Si Si O Si O Si Si O Si O Si O O Si O O Si Si O Si O O O Si O Si O O O O O O O O Si O O O Si O O O O O O Si O O O Si O O O O Hf Hf Hf O O Hf O Hf O Hf O O Hf O O Hf Hf O O Hf Hf O O Hf Hf O O O O Hf O O Hf O Hf O O Hf O O O O O O O Hf O O O O Hf Hf O O O O O Hf Hf O O O O O O O O Hf Hf Te O O Te Te O O O O O O O Sn O O Sn Sn O O Te O O O Sn", "tags": "101101010100101010011001100100000010100100011100110111110010110101011110122222222111122111122121111111221112212121212212111211212211122212122222111111111111111111111111", "positions_angstrom": [[6.182, 1.218, 10.926], [0.029, 0.477, 6.435], [3.139, 3.975, 12.382], [1.256, 0.865, 9.91], [0.359, 4.674, 5.796], [9.049, 2.183, 10.933], [9.82, 3.483, 7.818], [6.386, 3.66, 13.742], [0.684, 6.24, 8.006], [5.712, 1.296, 12.488], [0.181, 1.954, 5.784], [3.672, 9.9, 8.087], [10.419, 7.287, 10.296], [10.15, 7.222, 5.807], [4.816, 3.78, 9.726], [7.643, 7.976, 5.885], [10.341, 5.996, 9.38], [6.54, 6.491, 7.683], [8.519, 3.264, 5.515], [5.454, 0.034, 10.085], [8.95, 7.877, 12.44], [5.299, 6.483, 8.695], [2.772, 0.63, 7.486], [1.614, 4.494, 12.464], [6.315, 2.045, 13.824], [7.267, 3.893, 7.737], [9.726, 9.904, 8.956], [0.093, 4.42, 11.969], [4.418, 3.445, 8.187], [9.18, 8.419, 6.312], [9.658, 9.838, 5.636], [4.358, 3.107, 6.616], [4.987, 6.878, 5.604], [2.139, 1.494, 8.714], [9.171, 6.756, 13.606], [1.559, 10.446, 6.644], [10.057, 10.247, 13.912], [0.732, 6.16, 6.376], [6.57, 6.749, 6.095], [5.207, 8.002, 9.269], [3.713, 6.039, 6.267], [9.44, 8.628, 7.931], [3.912, 6.239, 7.871], [5.81, 2.61, 10.207], [4.41, 9.383, 9.502], [3.079, 9.55, 13.174], [8.556, 4.02, 8.692], [9.779, 0.637, 7.88], [3.179, 2.642, 13.286], [1.474, 3.036, 17.024], [2.232, 6.563, 5.874], [10.341, 1.593, 10.196], [5.464, 5.276, 9.763], [7.822, 1.149, 11.115], [8.345, 3.318, 10.077], [9.947, 8.444, 11.31], [7.074, 5.351, 5.444], [8.817, 5.601, 9.015], [9.746, 2.962, 12.208], [9.993, 3.36, 6.207], [0.263, 4.741, 10.375], [2.045, 0.711, 11.309], [3.708, 4.437, 5.919], [0.822, 9.894, 9.374], [3.584, 1.677, 6.527], [9.742, 5.444, 12.839], [7.146, 3.866, 6.113], [3.62, 3.809, 10.849], [3.242, 9.06, 10.577], [9.074, 9.517, 10.389], [2.3, 9.649, 11.754], [5.812, 2.971, 5.882], [2.833, 2.774, 19.646], [1.296, 6.065, 24.353], [8.3, 6.064, 24.346], [4.799, 9.946, 22.875], [6.548, 2.11, 23.976], [8.299, 9.947, 22.877], [6.549, 3.581, 22.583], [10.051, 6.109, 22.39], [10.048, 2.11, 23.982], [7.756, 6.337, 14.299], [1.281, 8.827, 18.944], [8.305, -0.24, 20.834], [4.965, 8.894, 18.844], [6.55, 6.108, 22.39], [10.05, 3.581, 22.591], [1.061, 0.966, 17.346], [2.206, 1.081, 15.557], [4.733, 4.938, 20.745], [10.044, 9.133, 15.607], [8.299, 4.695, 22.872], [8.295, 3.258, 24.403], [3.083, 5.082, 18.629], [1.299, 4.697, 22.878], [8.107, 3.837, 18.79], [2.468, 0.121, 18.617], [8.302, 7.506, 20.284], [4.734, 3.581, 19.129], [3.145, 0.955, 20.324], [5.247, 1.53, 14.955], [9.851, 0.902, 16.307], [3.046, 0.861, 22.393], [3.048, 8.834, 22.592], [9.947, 0.883, 20.347], [1.307, -0.203, 20.768], [4.943, 2.104, 20.513], [1.297, 9.948, 22.878], [6.551, 0.858, 22.392], [6.547, 6.367, 20.237], [3.045, 6.112, 22.394], [5.165, 5.267, 15.806], [4.799, 4.696, 22.874], [3.124, 7.94, 18.684], [4.8, 6.062, 24.348], [6.41, 4.942, 18.799], [10.048, 8.832, 22.586], [4.8, 3.255, 24.401], [4.848, 7.47, 20.451], [6.55, 8.83, 22.586], [6.728, 1.08, 20.259], [5.621, 8.524, 12.214], [8.261, 4.98, 20.637], [1.298, 0.815, 24.353], [4.42, 2.429, 17.328], [10.041, 6.286, 20.202], [3.049, 2.109, 23.978], [8.455, 2.267, 20.165], [8.297, 8.506, 24.403], [1.296, 8.507, 24.404], [1.276, 4.911, 20.687], [10.892, 2.086, 19.04], [3.111, 6.392, 20.224], [3.048, 7.36, 23.98], [4.799, 8.504, 24.402], [1.299, 3.258, 24.406], [10.186, 7.349, 14.699], [8.299, 0.815, 24.352], [4.435, 7.631, 14.694], [4.798, 0.813, 24.347], [3.049, 3.582, 22.589], [10.048, 0.861, 22.396], [6.549, 7.358, 23.976], [10.048, 7.359, 23.976], [3.685, 5.944, 14.9], [1.317, 7.429, 20.463], [10.003, -0.372, 18.797], [5.762, 1.184, 16.825], [2.364, 2.878, 15.173], [7.978, 3.964, 16.681], [7.801, 1.559, 14.213], [3.968, 5.229, 13.152], [6.551, 2.443, 18.682], [10.018, 4.782, 18.727], [1.064, 9.333, 16.858], [0.87, 8.927, 11.936], [9.744, 1.574, 14.443], [6.796, -0.324, 18.815], [4.732, -0.375, 20.517], [7.031, 4.8, 15.225], [8.336, 8.747, 18.591], [8.412, 8.892, 16.622], [10.145, 7.576, 18.585], [4.926, 9.258, 13.668], [6.494, 7.65, 18.514], [0.575, 3.041, 14.469], [4.751, -0.376, 17.128], [1.364, 3.898, 18.869]]}, "run_times": ["melt and quench of 2 cells with the learned potential PET-MAD, 64 runs (168 atoms): 2,907 to 5,144 s each on 4 vCPUs (AMD EPYC).", "r²SCAN relaxation, 128 runs (168 atoms): 144 to 926 s each on 16 vCPUs (AMD EPYC, Intel Xeon).", "HSE06 single point, 4 runs (168 atoms): 432 to 620 s each on 16 vCPUs (AMD EPYC)."]}